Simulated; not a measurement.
{"formula": "Dy", "space_group": "P6_3/mmc", "property": "relaxed structure and ground state", "method": {"name": "LAK", "program": "VASP 6.6.1", "in_general": "The crystal is relaxed with density functional theory in VASP, a plane-wave PAW code, using LAK, a meta-GGA functional, with spin. DFT starts from a learned potential's guess (PET-MAD or PET-OMat) where that lies near the starting structure, and from the starting structure too where the guess goes far. A few collinear magnetic orders are tried wherever a moment survives, and the relaxation keeps the starting symmetry unless such an order lowers it. All this is at 0 K, for perfectly ordered crystals, without zero-point energy, spin–orbit coupling, a Hubbard U or long-range dispersion forces. VASP gives the energies, forces and stresses, and our own optimiser moves the atoms and the cell, with the stress corrected for the finite cutoff.", "caveats": ["Holding 4f in the core can leave false steps in formation energy against La and Lu, which keep it in the valence. We haven't measured them in LAK. A frozen 4f shell overstates the lanthanides' contraction. In our r²SCAN tests against measured cells, insulators' volumes were typically 2% too large with Pr or Nd and 1 to 2% too small with Dy to Tm, against 0.5% too large with Y, La or Lu.", "Our PAW files hold the 4f electrons of Dy in the core, as those of a trivalent ion, so its 4f moments and levels are left out unless a method treats that shell by name."]}, "notes": ["Dy is calculated as trivalent, with its 4f electrons held in the core, so their moment and levels are left out.", "Holding 4f in the core can leave false steps in formation energy against La and Lu, which keep it in the valence. We haven't measured them in LAK. A frozen 4f shell overstates the lanthanides' contraction. In our r²SCAN tests against measured cells, insulators' volumes were typically 2% too large with Pr or Nd and 1 to 2% too small with Dy to Tm, against 0.5% too large with Y, La or Lu."], "values": {"volume_Å3_per_atom": 34.14, "density_g_per_cm3": 7.9, "formation_energy_eV_per_atom": 0.0, "band_gap_eV": 0.0, "magnetic_order_without_4f_moments": "ferromagnetic", "net_spin_moment_without_4f_moments_μB_per_formula_unit": 0.68, "largest_atomic_spin_moment_without_4f_moments_μB": 0.39}, "structure": {"cell": {"a": 3.654, "c": 5.906}, "sites": [["Dy", "2c", "1/3", "2/3", 0.25]], "relaxed_in": "LAK", "starting_structure": "a measured one from the Crystallography Open Database", "before_relaxation": {"space_group": "P6_3/mmc", "cell": {"a": 3.59, "c": 5.647}, "sites": [["Dy", "2c", "1/3", "2/3", 0.25]]}}, "measured": ["Measured at an unlisted temperature: a = 3.590 Å and c = 5.647 Å (Spedding et al., Acta Crystallographica, 1956; COD 9010993). The relaxed volume is 8.3% larger."], "notes_on_the_results": {"notes": ["Relaxed Dy: space group P6_3/mmc, 2 atoms in the primitive cell, 34.14 Å³ per atom, 7.90 g/cm³", "Neighbours: Dy has 12 Dy (6 at 3.63 and 6 at 3.65 Å) [anticuboctahedron].", "Formation energy: 0.000 eV per atom, from hcp Dy (space group P6_3/mmc, with weak ferromagnetic 5d moments in LAK).", "Magnetism: undecided, since the lowest states are too close to rank with confidence. One has opposed spins and no net moment, and the results here are for another, which is ferromagnetic, with a net moment of 0.68 μB per formula unit (μ₀M = 0.232 T). The moments within atomic spheres, whose radii are about 0.4 of each atom's shortest bond and so grow with it, are Dy 0.39 μB. Dy's 4f moment is left out, since its 4f electrons are held in the core.", "This is the lowest state found from nine collinear starts. On the structure relaxed from parallel spins, rougher runs with fewer k-points give the states these energies in meV per Dy, by the share of Dy–Dy pairs that are opposed: parallel, 0; half at 3.63 Å (0.3 μB on Dy), +3.9; 1/3 at 3.63 Å (0.2 μB on Dy), +36; all at 3.63 Å (0.2 μB on Dy), +39. With each relaxed and with the full k-points, the best other state lies 3.7 meV per Dy higher. The list leaves out the state without moments, which lies at +60.", "Band gap (LAK): none, so it is a metal. The density of states at the Fermi level, averaged over about 0.1 eV, is 0.80 per eV per atom. Its spin polarisation is 9%, in favour of the minority spin."]}, "run_times": {"this_calculation": ["VASP, LAK single point, 11 runs (light settings): from 20 s (2 atoms, 100 k-points, spin-polarised) to 16 min (4 atoms, 378 k-points, spin-polarised) on 4 vCPUs (Intel Xeon), summing to 26 min.", "VASP, LAK single point, 3 runs (spin-polarised, light settings): from 7.9 min (8 atoms, 288 k-points) to 9.1 min (8 atoms, 252 k-points) on 16 vCPUs (AMD EPYC), summing to 26 min.", "The learned potential PET-OMat, finite-difference Hessian to precondition DFT's relaxation, 5 runs: from 11 s (2 atoms) to 13 s (4 atoms) on 4 vCPUs (AMD EPYC), summing to 60 s.", "VASP, LAK relaxation (2 atoms, 847 k-points, spin-polarised, 5 steps): 4.3 min on 4 vCPUs (Intel Xeon).", "VASP, LAK relaxation, 5 runs (spin-polarised): from 2.7 min (2 atoms, 2,025 k-points, 3 steps) to 9.2 min (4 atoms, 1,125 k-points, 4 steps) on 16 vCPUs (AMD EPYC), summing to 26 min.", "VASP, LAK single point with band energies (2 atoms, 2,250 k-points, bands at 155 k-points, spin-polarised): 3.2 min on 16 vCPUs (AMD EPYC).", "Together these used 17 vCPU-hours."]}}